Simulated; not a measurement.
{"formula": "Bi2NiHfO6", "space_group": "P2_1/c", "property": "Bader charges", "method": {"name": "r²SCAN+U (U = 2.4 eV on Ni), with Bader's analysis of the density", "program": "our DFT code", "known_error": "In our tests on over 100 crystals, our DFT code's and VASP's mean charges of an element differed by 0.01 e in the median, and by about 0.3 e at most, in perchlorates, where our DFT code's match a calculation with all the electrons."}, "notes": ["A Bader charge is not an oxidation state: in a salt it's usually smaller, and in an alloy it also counts how the atoms share the space.", "Our own script averages the atoms' charges, and gives any maximum of the density on a bond between two like atoms of a non-metal or metalloid to those atoms.", "The values leave out spin–orbit coupling.", "The remaining notes are on the crystal's structure and ground state.", "In our tests on oxides of divalent Mn or Ni, the gap in r²SCAN with a U was mostly too narrow, by up to 1.8 eV.", "With spin–orbit coupling a gap in r²SCAN+U is usually too narrow, so it needn't be nearer the real one than the gap without.", "r²SCAN+U can choose the wrong magnetic order, or give one to a crystal that really has none."], "caution": "The crystal's structure or ground state is in some doubt; see the notes after the results.", "values": {"mean_charges_e": {"Bi": 1.94, "Ni": 1.35, "Hf": 2.66, "O": -1.31}, "mean_basin_volumes_Å3": {"Bi": 16.9, "Ni": 9.0, "Hf": 9.7, "O": 12.6}}, "structure": {"cell": {"a": 5.515, "b": 5.839, "c": 9.637, "beta": 124.35}, "sites": [["Bi", "4e", 0.2409, 0.0439, 0.7513], ["Ni", "2a", 0, 0, 0], ["Hf", "2d", 0.5, 0, 0.5], ["O", "4e", 0.1344, 0.1881, 0.4481], ["O", "4e", 0.2666, 0.6948, 0.4471], ["O", "4e", 0.3629, 0.0338, 0.2497]], "relaxed_in": "r²SCAN+U (U = 2.4 eV on Ni)", "starting_structure": "a calculated one from the Alexandria database"}, "ground_state": {"method": "r²SCAN+U", "program": "our DFT code", "energy_above_hull_meV_per_atom": 67, "magnetic_order": "antiferromagnetic"}, "notes_on_the_results": {"notes": ["The remaining notes are on the crystal's structure and ground state.", "The ground state's band edges weren't searched for again with spin–orbit coupling, so its gap with that may be too wide."]}, "run_times": {"this_property": ["Our DFT code, r²SCAN+U single point with Bader charges (40 atoms, 80 k-points, spin-polarised): 84 s on 16 vCPUs (AMD EPYC)."]}}